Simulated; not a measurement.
{"formula": "PuMoF6", "space_group": "C2/m", "property": "relaxed structure and formation energy", "method": {"name": "r²SCAN+U (U = 1 eV on Pu and 2.7 eV on Mo)", "program": "dft", "known_error": "On 18 oxides and halides of Np and Pu in our tests, each left out of the fit of its elements' energies, it missed measured formation enthalpies by 0.04 eV per atom on average, but, partly against estimated enthalpies, it put some halides 0.05 to 0.27 too low."}, "notes": ["DFT took every step of the relaxation. No distortion of lower symmetry was looked for, except any that an order of spins or orbitals brings, so the crystal may be unstable against one.", "The values with spin–orbit coupling rest on a further run, with no atom moved and the spins started along c. All the others leave it out.", "The hull is built from a list of measured and predicted phases of these elements, in the same method. Most of those were relaxed by a learned potential and then loosely by DFT, which in a few left the potential's cell as it was.", "The energies of the metals with a U, and of O₂, F₂ and Cl₂, each have a shift that is fitted to measured formation enthalpies.", "In our tests on fluorides of Cr and Co, the method favoured the metal's higher valence by about 0.2 eV per metal atom, which bears on the energy above the hull.", "The density takes Pu's mass number as 244.", "A label such as F1 counts that element's sites, in the structure's order.", "The formation energy is relative to Pu's fitted energy, Mo's fitted energy and F₂'s fitted energy.", "Our list of phases has no other structure of this formula, so none was compared.", "The moments on plutonium are the spins alone, without the orbital moment, which opposes the spin and is usually as large or larger. The real moments on plutonium, and their order, may be quite different, or they may vanish. With five 5f electrons plutonium's real moment is about 1 μB at most, and with six it is zero, so a larger spin here doesn't mean a larger real moment.", "Plutonium has no stable isotope, so this crystal is radioactive.", "The formation energy isn't corrected for spin–orbit coupling.", "The gap in r²SCAN+U may be too narrow, but a U on Mo or W can also open a gap in a crystal that is really a metal.", "r²SCAN+U can choose the wrong magnetic order, or give one to a crystal that really has none."], "caution": "Some of these results are doubtful; see the notes after them.", "values": {"formation_energy_eV_per_atom": -3.417, "energy_above_hull_meV_per_atom": 95, "band_gap_eV": 1.85, "gap_is_direct": true, "least_direct_gap_eV": 1.85, "density_g_per_cm3": 6.77, "volume_Å3_per_atom": 13.92, "magnetic_order": "ferromagnetic", "kind_of_order_is_decided_in_this_method": true, "net_moment_μB_per_formula_unit": 8.0, "band_gap_with_spin_orbit_eV": 1.66, "dimensions_of_bonding": 3, "is_polar": false, "nearest_neighbours_Å": {"Mo–F": 2.03, "Pu–F": 2.38}, "neighbours": {"Pu": "10 F (4 at 2.38, 2 at 2.39 and 4 at 2.79 Å)", "Mo": "6 F (2 at 2.03 and 4 at 2.08 Å) [MoF₆ octahedron, angles 76 to 104°]", "F1": "1 Mo at 2.03 Å and 1 Pu at 2.39 Å", "F2": "1 Mo at 2.08 Å and 2 Pu at 2.38 and 2.79 Å"}, "shortest_distances_of_other_pairs_Å": {"Pu–Mo": 3.6}, "lowest_mixture_of_other_formulas": [{"formula": "MoF3", "space_group": "R-3c", "share_of_atoms": 0.5, "formation_energy_eV_per_atom": -2.795, "structure_is_from": "the Materials Project"}, {"formula": "PuF3", "space_group": "P6_3cm", "share_of_atoms": 0.5, "formation_energy_eV_per_atom": -4.229, "structure_is_by_analogy": true}], "energy_above_that_mixture_meV_per_atom": 95, "lower_form_from_a_second_start": {"space_group": "P-1", "cell": {"a": 5.204, "b": 5.337, "c": 6.152, "alpha": 90.9, "beta": 113.86, "gamma": 118.98}, "sites": [["Pu", "1a", 0, 0, 0], ["Mo", "1g", 0, 0.5, 0.5], ["F", "2i", 0.1292, 0.2543, 0.7261], ["F", "2i", 0.16, 0.4149, 0.2671], ["F", "2i", 0.4591, 0.8685, 0.7408]]}}, "structure": {"cell": {"a": 6.647, "b": 6.211, "c": 5.71, "beta": 109.08}, "sites": [["Pu", "2a", 0, 0, 0], ["Mo", "2d", 0, 0.5, 0.5], ["F", "4i", 0.1809, 0, 0.4376], ["F", "8j", 0.1073, 0.2949, 0.8032]], "relaxed_in": "r²SCAN+U (U = 1 eV on Pu and 2.7 eV on Mo)", "before_relaxation": {"source": "a calculated one from the Alexandria database", "space_group": "C2/m", "cell": {"a": 6.336, "b": 6.362, "c": 5.958, "beta": 110.04}, "sites": [["Pu", "2a", 0, 0, 0], ["Mo", "2d", 0, 0.5, 0.5], ["F", "4i", 0.1598, 0, 0.4217], ["F", "8j", 0.1097, 0.2996, 0.8045]]}}, "notes_on_the_results": {"notes": ["Through its 10 F, Pu shares faces with 2 Mo, edges with 4 Pu, and corners with 4 Mo. Through its 6 F, Mo shares faces with 2 Pu, and corners with 4 Pu.", "Started from a learned potential's guess instead, DFT relaxes the crystal into another form, with space group P-1 and 16.48 Å³ per atom, which is 3 meV per atom lower. That form is ferromagnetic, with moments of up to 4.41 μB within atomic spheres.", "Neighbours in that form: Pu has 6 F (2 at 2.29, 2 at 2.30 and 2 at 2.32 Å) [PuF₆ octahedron, angles 82 to 98°]. Mo has 6 F (4 at 2.06 and 2 at 2.07 Å) [MoF₆ octahedron, angles 85 to 95°]. F1 has 1 Mo at 2.06 Å and 1 Pu at 2.29 Å. F2 has 1 Mo at 2.07 Å and 1 Pu at 2.30 Å. F3 has 1 Mo at 2.06 Å and 1 Pu at 2.32 Å.", "The other values and the later notes are of the crystal, and not of that form.", "Occupations of the f and d shells' natural orbitals, out of 1 for each spin, with U = 2.7 eV on Mo and 1 eV on Pu: Pu, majority 0.99 × 5, 0.06, 0.04 and minority 0.05, 0.03, 0.02 × 2, 0.01 × 3; Mo, majority 0.99 × 2, 0.97, 0.24, 0.22 and minority 0.21, 0.19, 0.10, 0.08, 0.07. These 5f orbitals are found without spin–orbit coupling, which would mix them, so the real states are combinations of them.", "The electrons with a U may settle in several states, and this is the lowest that a search found in this cell.", "The band gap is direct, at the zone-boundary point k = (0, 0, 0.5). Both edges of the gap belong to the majority spin. Here k is in the reciprocal axes of the conventional cell."]}, "run_times": {"relaxation_and_ground_state": ["The learned potential PET-OMat, first guess at the structure, which DFT may not use (8 atoms): 9 s on 4 vCPUs (AMD EPYC).", "r²SCAN+U single point, 25 runs (spin-polarised): from 14 s (8 atoms, 45 k-points, light settings) to 85 s (8 atoms, 100 k-points) on 4 vCPUs (Intel Xeon), summing to 20 min.", "r²SCAN+U single point, 18 runs (spin-polarised): from 17 s (16 atoms, 48 k-points, light settings) to 2.2 min (16 atoms, 144 k-points) on 16 vCPUs, summing to 13 min.", "r²SCAN+U search for the lowest filling of the orbitals, 5 runs (8 atoms, spin-polarised, light settings): from 14 s (30 k-points) to 2.9 min (16 k-points) on 4 vCPUs (Intel Xeon), summing to 5.9 min.", "r²SCAN+U relaxation, 6 runs (8 atoms, spin-polarised): from 55 s (100 k-points, 2 steps) to 7.2 min (4×4×4 k-mesh, 36 steps) on 16 vCPUs (Intel Xeon), summing to 18 min.", "r²SCAN+U relaxation (8 atoms, 54 k-points, spin-polarised, 6 steps): 1.8 min on 4 vCPUs (Intel Xeon).", "r²SCAN+U relaxation, stopped by an error (8 atoms, 100 k-points, spin-polarised, 30 steps): 8.1 min on 16 vCPUs (Intel Xeon).", "r²SCAN+U single point with band energies (8 atoms, 320 k-points, bands at 170 k-points, spin-polarised): 47 s on 16 vCPUs (Intel Xeon).", "r²SCAN+U single point with band energies, 2 runs (8 atoms, spin-polarised): 32 s (48 k-points, bands at 17 k-points) and 78 s (320 k-points, bands at 5 k-points) on 4 vCPUs (Intel Xeon).", "r²SCAN+U+SOC single point with band energies (8 atoms, 48 k-points, bands at 17 k-points): 2.4 min on 4 vCPUs (Intel Xeon).", "r²SCAN+U+SOC single point with band energies (8 atoms, 48 k-points, with a search for the band edges over many further k-points): 99 s on 16 vCPUs (Intel Xeon).", "Together these used 13 vCPU-hours."]}}